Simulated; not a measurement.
{"formula": "Li4Si2H", "space_group": "Cmmm", "property": "surface energy and work function", "of": {"face": "(0 1 0)", "termination": "half a plane of Li2H, with Li at 1.98 Å beneath it as cut"}, "method": {"name": "r²SCAN on a slab", "program": "dft", "known_error": "In our r²SCAN tests, work functions were 0.2 eV too low on average and up to 0.7 (37 faces of 16 crystals), and five elements' mean surface energies within 21% of measurement; compounds' are untested."}, "notes": ["The surface stress is rough: in our test on one face of a metal, it went from 0.8 to 1.9 N/m with the mesh and the thickness.", "The cut leaves half of one plane on each side, and a face that ends in a whole plane can have very different values.", "The cut breaks 12.9 Li–H (1.98 to 2.06 Å) and 12.9 Li–Si (2.88 Å) bonds per nm², besides 12.9 Li–Si (3.01 Å) contacts, for the two new faces together.", "The slab is bare and stoichiometric. A learned potential (PET-OMat) chose its cut and starting positions, from which r²SCAN relaxed it. A reconstruction may have been missed, and no other thickness was tried."], "values": {"surface_energy_J_per_m2": 0.57, "work_function_eV": 2.38, "tensile_surface_stress_averaged_over_directions_N_per_m": 0.3, "outer_atoms_move_out_from_slab_middle_A": {"Li": {"least": -0.28, "greatest": -0.14}, "H": 0.09}}, "structure": {"cell": {"a": 3.746, "b": 11.752, "c": 4.124}, "sites": [["Li", "2a", 0, 0, 0], ["Li", "2c", 0.5, 0, 0.5], ["Li", "4i", 0, 0.3317, 0], ["Si", "4j", 0, 0.1865, 0.5], ["H", "2b", 0.5, 0, 0]], "relaxed_in": "r²SCAN", "starting_structure": "a calculated one from the Open Quantum Materials Database", "slab": {"atoms": 42, "thickness_A": 17.6, "surface_cell": {"a": 3.75, "b": 8.25, "gamma": 90.0}}}, "ground_state": {"method": "r²SCAN", "program": "dft", "energy_above_hull_meV_per_atom": 0, "magnetic_order": "none"}, "notes_on_the_results": {"notes": ["Another cut of this face gives 0.65 J/m², as the mean of its two sides."]}, "run_times": {"this_property": ["The learned potential PET-OMat, first guess at the structure, which DFT may not use (7 atoms): 6 s on 4 vCPUs (AMD EPYC).", "The learned potential PET-OMat, screening and relaxations of candidate slabs, 3 runs (at most 112 atoms): from 52 s (1 face) to 9.7 min (14 faces) on 16 vCPUs (AMD EPYC), summing to 11 min.", "r²SCAN relaxation in a fixed cell, 5 runs (cell with vacuum): from 20 s (21 atoms, 90 k-points, 6 steps) to 39 s (56 atoms, 25 k-points, 7 steps) on 16 vCPUs (AMD EPYC), summing to 2.3 min.", "r²SCAN single point, 10 runs: from 12 s (7 atoms, 2,400 k-points) to 59 s (56 atoms, 64 k-points, cell with vacuum) on 16 vCPUs (AMD EPYC), summing to 4.1 min.", "Together these used 4.8 vCPU-hours.", "These runs were for 5 cuts of its faces together."]}}